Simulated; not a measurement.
{"formula": "BaZnBi2", "space_group": "P4/nmm", "property": "optical response and colour of a metal", "method": {"name": "r²SCAN+rVV10", "program": "dft", "known_error": "In our tests on 21 metals, its reflectance near 633 nm missed the measured one by 4 percentage points in the median, but by 19 to 28 in copper, TiN and AuAl₂, and in an earlier test by 38 in VN."}, "notes": ["The spectrum is that of independent particles, without local fields or spin–orbit coupling. The free electrons' damping isn't calculated, but taken as 0.1 eV. The transitions between bands are smeared by 0.1 eV, and their lifetimes, which would smooth peaks and dips, are left out.", "A reflectance is a flat surface's at normal incidence, and the colour is that of its mirror reflection in daylight. They and ε are means over polarisations. The film is free-standing and has that mean ε, and the sunlight is AM1.5G. The sphere is far smaller than the wavelength, and a value for a range is a mean over photon energy.", "The lowest plasmon is taken as the first energy at which ε₁ rises through zero with an ε₂ under 2, or under 5 if that zero is sharp. The strongest peak of energy loss can lie far higher. Over 8 eV ε₁ often grazes zero, so the plasmon can be many eV wide, and another zero could have counted. Its energy hasn't been tested against measurement."], "values": {"unscreened_plasma_energy_of_free_electrons_eV": 4.49, "least_unscreened_plasma_energy_over_polarisations_eV": 0.68, "polarisation_of_plasmon_and_onset": "across c", "lowest_plasmon_eV": 11.19, "interband_onset_eV": null, "reflectance_percent": {"450 nm": 52, "550 nm": 41, "633 nm": 36, "650 nm": 35}, "permittivity_at_633_nm": {"ε1": 11, "ε2": 8.6}, "interband_ε2": {"0.5 eV": 15, "0.75 eV": 5.6, "1 eV": 2.1, "1.25 eV": 2.4, "1.5 eV": 3.4, "2 eV": 8.6, "3 eV": 16, "5 eV": 8.1}, "colour_CIELAB": {"L*": 70, "a*": -1, "b*": -12, "C*": 12}, "sunlight_absorbed_by_an_opaque_piece_percent": 51, "daylight_through_a_10_nm_film_percent": 33, "width_of_hyperbolic_range_eV": 1.05, "absorption_of_a_small_sphere_in_water_um2_per_um3": {"400 to 700 nm": 10, "700 to 1350 nm": 9.5}, "mean_interband_ε2_from_800_to_2500_nm": 4.6}, "structure": {"origin_choice": 2, "cell": {"a": 4.61, "c": 11.913}, "sites": [["Ba", "2c", 0.25, 0.25, 0.2594], ["Zn", "2a", 0.75, 0.25, 0], ["Bi", "2b", 0.75, 0.25, 0.5], ["Bi", "2c", 0.25, 0.25, 0.8609]], "relaxed_in": "r²SCAN+rVV10", "starting_structure": "a calculated one from the Alexandria database"}, "ground_state": {"method": "r²SCAN+rVV10", "program": "dft", "energy_above_hull_meV_per_atom": 3, "magnetic_order": "none"}, "notes_on_the_results": {"notes": ["The free electrons' plasma energy is 4.49 eV (5.5 across c and 0.7 along c). The plasmon is given for light polarised across c, where the crystal conducts best. That polarisation's ε₁ first rises through zero at 1.52 eV, but with an ε₂ of 4.7 that is too damped to count as a plasmon. With such a loss a zero counts only if its width is under a fifth of its energy, and this one's width is 0.33 eV. The lowest zero that is sharp, or has little loss, is the plasmon at 11.19 eV.", "Up to 8 eV, the mean ε₂ of the transitions between bands has a local peak of 22 at 2.6 eV. For light polarised across c, the ε₂ of the transitions between bands is already over 1 at 0.3 eV, the lowest energy that is looked at, so no onset is given. A clear window, in which it stays under 1 just above the plasmon, is looked for only where the plasmon lies under 5 eV.", "At 633 nm, depending on the polarisation, it reflects 34% across c and 40% along c, a contrast of 6 points.", "Between 0.5 and 5 eV, a small sphere of it in water absorbs with its most prominent peak at 1.41 eV, where its cross-section for each volume is 22 μm² per μm³ and ε is −3.2 + 4.7i for the polarisation that absorbs most. By 5 eV that cross-section has risen further, to 65. The sphere's plasmon needs ε₁ near −3.5 and a small ε₂.", "From 0.3 eV, the lowest energy that is looked at, to 1.35 eV the crystal is hyperbolic: ε₁ is negative for one polarisation and positive for another, and in both larger in size than ε₂. The loss matters least at 1.00 eV, where ε is −25 + 5.2i across c and 13 + 2.0i along c. Its upper end is set by the negative ε₁, and just beyond it ε is −4.6 + 4.7i across c.", "The remaining notes are on the crystal's structure and ground state.", "Spin–orbit coupling takes the ground state's density of states at the Fermi level from 0.15 to 0.21 per eV per atom."]}, "run_times": {"this_property": ["r²SCAN+rVV10 single point with independent-particle optics (8 atoms, 256 k-points, 128-point k-mesh for the optics, 133 bands, k·p interpolation between the k-points): 1.8 min on 4 vCPUs (AMD EPYC)."]}}